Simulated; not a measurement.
{"formula": "Tl2US4", "space_group": "Pbam", "property": "refractive index and optical absorption", "method": {"name": "r²SCAN with spin–orbit coupling, by independent particles, with the shift that would give HSE06's gap without the coupling, and without excitons, local fields or phonons", "program": "dft", "known_error": "In our tests it missed 15 measured gaps of compounds of Tl, Pb or Bi by 0.4 eV on average, mostly too low, and eight refractive indices were 4% too high."}, "notes": ["Each transition is smeared by 0.1 eV, which limits how well an onset is placed.", "The remaining notes are on the crystal's structure and ground state.", "The ground state's two gaps alone don't show whether spin–orbit coupling has inverted the bands.", "Without spin–orbit coupling, a narrow gap in r²SCAN+rVV10 of a compound of Sb, Te, Hg or Tl can be too wide as well as too narrow.", "With spin–orbit coupling a gap in r²SCAN+rVV10 is usually too narrow, unless the bands are inverted, so it needn't be nearer the real one than the gap without."], "caution": "Some of these results are doubtful; see the notes after them.", "structure": {"cell": {"a": 8.135, "b": 11.665, "c": 4.04}, "sites": [["Tl", "4g", 0.0795, 0.3287, 0], ["U", "2b", 0, 0, 0.5], ["S", "4g", 0.1839, 0.0626, 0], ["S", "4h", 0.1339, 0.8114, 0.5]], "relaxed_in": "r²SCAN+rVV10", "starting_structure": "a calculated one from the Open Quantum Materials Database"}, "values": {"refractive_index_at_long_wavelengths": 2.93, "electronic_permittivity": 8.57, "refractive_index_at_589_nm": 3.28, "refractive_index_at_589_nm_by_polarisation": {"along a": 3.22, "along b": 3.5, "along c": 3.12}, "birefringence_at_long_wavelengths": 0.132, "birefringence_at_589_nm": 0.375, "abbe_number": null, "onset_of_direct_absorption_at_1_per_μm_eV": 1.31, "onset_above_band_gap_eV": 0.28, "onset_of_direct_absorption_at_10_per_μm_eV": 1.95, "direct_absorption_at_589_nm_per_μm": 13, "efficiency_of_an_ideal_solar_cell_0.5_μm_thick_by_direct_absorption_percent": 25.2}, "ground_state": {"method": "r²SCAN+rVV10", "program": "dft", "energy_above_hull_meV_per_atom": 41, "magnetic_order": "none"}, "notes_on_the_results": {"notes": ["Every transition is moved up by 0.67 eV, which without the coupling would make the least direct gap 1.39 eV, as in HSE06. The coupling narrows r²SCAN's least direct gap by 0.30 eV, to 0.41 eV, which the shift makes 1.08 eV. It narrows r²SCAN's band gap by 0.29 eV, and the same change turns the 1.32 eV in HSE06 into 1.03 eV.", "The polarisations' onsets lie close together: their spread, from where one reaches 1 per μm to where all do, is 0.07 eV.", "Up to 8 eV, the mean ε₂, smoothed by 0.1 eV, has a peak of 11 at 5.6 eV.", "Light of 589 nm lies above the direct gap, so the index there is the real part of a complex one, which we haven't tested and which can change fast with the wavelength. The mean index doesn't rise from 656 nm to 486, where it is 3.40 and 3.16, so it has no Abbe number.", "Sunlight (AM1.5G) offers 46.4 mA/cm² above the band gap of 1.03 eV, of which a film 500 nm thick on a mirror, with no reflection at its front, absorbs 37.1. With only the radiative loss of a perfect absorber with that gap, a film's efficiency would be 25.2%. That is as uncertain as the absorption near the edge.", "Without the coupling, by the same functional and shift, absorption would reach 1 per μm at 1.56 eV, which is 0.24 eV above its band gap of 1.32 eV; the spread between polarisations would be 0.09 eV; at 589 nm the absorption would be 8.8 per μm and the index 3.59; a film's efficiency would be 26.5%.", "With an empty 5f shell, the real absorption can begin far under HSE06's gap. UO₃'s begins about 1 eV under it (Wei et al., Chem. Sci. 16, 6744, 2025), and uranyl salts absorb from 2.5 eV (Skrodzki et al., Sci. Rep. 8, 11629, 2018), though our HSE06 gives UO₂F₂ a gap of 5.0 eV. The shift exceeds the unshifted direct gap with the coupling, so the strength of the absorption near the edge is uncertain. r²SCAN misplaces the f levels of uranium, so the transitions from or to them are unreliable."]}, "run_times": {"this_property": ["r²SCAN single point, 2 runs (14 atoms): 19 s (24 k-points) and 40 s (120 k-points) on 4 vCPUs (Intel Xeon).", "r²SCAN single point with band energies (14 atoms, 60 k-points, bands at 97 k-points): 8 s on 16 vCPUs (AMD EPYC).", "r²SCAN single point with band energies (14 atoms, 60 k-points, bands at 18 k-points): 14 s on 4 vCPUs (Intel Xeon).", "HSE06 single point with band energies (14 atoms, 48 k-points, bands at 2 k-points): 68 s on 32 vCPUs (Intel Xeon).", "r²SCAN+SOC single point with band energies (14 atoms, 48 k-points, with a search for the band edges over many further k-points): 26 s on 16 vCPUs (Intel Xeon).", "r²SCAN+SOC ground state and band symmetries (14 atoms, 96 k-points): 3.6 min on 16 vCPUs (Intel Xeon).", "r²SCAN+SOC single point with independent-particle optics (14 atoms, 162 k-points, 1,296-point k-mesh for the optics, 186 empty bands): 55 min on 32 vCPUs (Intel Xeon).", "r²SCAN single point with independent-particle optics (14 atoms, 162 k-points, 1,296-point k-mesh for the optics, 157 bands): 1.8 min on 16 vCPUs (Intel Xeon).", "r²SCAN single point with independent-particle optics (14 atoms, 108 k-points, 157 bands, k·p interpolation between the k-points): 2.9 min on 4 vCPUs (Intel Xeon).", "Together these used 32 vCPU-hours."]}}